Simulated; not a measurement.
{"formula": "La2Pd2Si", "space_group": "C2/c", "property": "electric field gradients and quadrupole couplings", "method": {"name": "r²SCAN", "program": "our DFT code", "known_error": "In our tests on 74 crystals, 83 quadrupole couplings of various elements lay typically 10% from the measured ones, and within 25% four times in five, though small ones can be far off."}, "notes": ["The gradients are for atoms at rest. Vzz is the tensor's principal value of largest size. A coupling is the size of eQVzz/h, for the isotope's tabulated quadrupole moment Q (Stone, IAEA, INDC(NDS)-0833, 2021).", "The gradient at Pd is what is left of large parts that cancel. In our repeats of gradients over 0.3 × 10²¹ V/m² that passed our other checks, our DFT code's and VASP's sizes differed by over a quarter at 3 of 36 sites of Pd and 12 of 55 of Pt."], "caution": "Some of these results are doubtful; see the notes after them.", "structure": {"cell": {"a": 9.874, "b": 5.65, "c": 8.277, "beta": 105.81}, "sites": [["La", "8f", 0.1502, 0.1412, 0.1523], ["Pd", "8f", 0.1266, 0.3765, 0.4954], ["Si", "4e", 0, 0.6681, 0.25]], "relaxed_in": "r²SCAN", "starting_structure": "a calculated one from the Alexandria database"}, "values": {"sites": {"La": {"Vzz_1e21_V_per_m2": 8.57, "asymmetry": 0.61, "Vzz_axis": "at 62° to its shortest bond (to Pd)", "isotope": "139La", "quadrupole_coupling_size_MHz": 42.7, "highest_NQR_line_MHz": 8.78}, "Pd": {"Vzz_1e21_V_per_m2": 22.2, "asymmetry": 0.09, "isotope": "105Pd", "quadrupole_coupling_size_MHz": 354, "highest_NQR_line_MHz": 106}, "Si": {"Vzz_1e21_V_per_m2": 1.72, "asymmetry": 0.08}}}, "ground_state": {"method": "r²SCAN", "program": "our DFT code", "energy_above_hull_meV_per_atom": 66, "magnetic_order": "none"}, "notes_on_the_results": {"notes": ["At Pd and Si, a coarser mesh of k-points may change the gradient by up to a quarter, or by 0.04 × 10²¹ V/m² where it is small."]}, "run_times": {"this_property": ["Our DFT code, r²SCAN single point with electric field gradients, 2 runs (10 atoms): 22 s (847 k-points) and 54 s (1,920 k-points) on 16 vCPUs."]}}